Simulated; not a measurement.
{"formula": "BaCu2S2", "space_group": "I4/mmm", "property": "surface energy and band edges", "of": {"face": "(0 0 1)", "termination": "half a plane of Ba, with S at 1.77 Å beneath it as cut"}, "method": {"name": "r²SCAN on a slab, with HSE06 for the band edges that are marked so", "program": "dft", "known_error": "In our tests on ten faces, ionisation energies were on average 0.4 eV off in HSE06 and 0.8 in r²SCAN, and up to 1.1 and 1.7 too low (MgO), and seven faces' affinities 0.3 and 0.4 eV off on average, and up to 0.9 and 1.2; the surface energy is untested."}, "notes": ["The band edges are the crystal's own, and leave out the face's states in the gap.", "The cut leaves half of one plane on each side, and a face that ends in a whole plane can have very different values.", "The cut breaks 26.5 Ba–S (3.27 Å) bonds per nm², for the two new faces together.", "The slab is bare and stoichiometric. A learned potential (PET-OMat) chose its cut and starting positions, from which r²SCAN relaxed it, with its middle held. A reconstruction may have been missed.", "The remaining notes are on the crystal's structure and ground state.", "A real form can lie above another if it is made at high pressure or temperature. DFT can also misrank two forms, as r²SCAN puts rutile above anatase, and hcp Co above bcc.", "r²SCAN puts Cu's and Ag's filled d levels too high, so such a compound's gap is typically 0.6 to 1.1 eV too narrow, and can close."], "caution": "Some of these results are doubtful; see the notes after them.", "structure": {"cell": {"a": 3.888, "c": 12.639}, "sites": [["Ba", "2a", 0, 0, 0], ["Cu", "4d", 0, 0.5, 0.25], ["S", "4e", 0, 0, 0.3599]], "relaxed_in": "r²SCAN", "starting_structure": "a calculated one from the Materials Project", "slab": {"atoms": 30, "thickness_A": 19.0, "surface_cell": {"a": 5.5, "b": 5.5, "gamma": 90.0}}}, "values": {"surface_energy_J_per_m2": 0.65, "ionisation_energy_eV": 1.11, "electron_affinity_eV": 0.37, "ionisation_energy_hse06_eV": 1.48, "electron_affinity_hse06_eV": 0.03, "gap_at_face_eV": 0.37, "empty_surface_states_below_conduction_bottom_eV": 0.37, "tensile_surface_stress_averaged_over_directions_N_per_m": -0.4, "outer_atoms_move_out_from_slab_middle_A": {"Ba": -0.56}}, "ground_state": {"method": "r²SCAN", "program": "dft", "energy_above_hull_meV_per_atom": 19, "magnetic_order": "none"}, "notes_on_the_results": {"notes": ["The ionisation energy lies outside the usual range, so it may be wrong.", "The lowest of the face's empty states lies only 0.75 eV under the vacuum level, and so may reach well outside the face.", "The remaining notes are on the crystal's structure and ground state.", "The crystal lies 19 meV per atom above another structure of this formula, one from our own calculations in space group P2_1/c.", "Another structure of this formula, a measured one (COD 1521193) in space group Pnma, lies 9 meV per atom below the crystal."]}, "run_times": {"this_property": ["The learned potential PET-OMat, first guess at the structure, which DFT may not use (5 atoms): 7 s on 4 vCPUs (AMD EPYC).", "The learned potential PET-OMat, screening and relaxations of candidate slabs, 4 runs (at most 128 atoms): from 36 s (1 face) to 5.2 min (12 faces) on 16 vCPUs (AMD EPYC), summing to 7.5 min.", "r²SCAN relaxation in a fixed cell, 8 runs (cell with vacuum): from 13 s (20 atoms, 25 k-points, 4 steps) to 55 s (60 atoms, 12 k-points, 6 steps) on 16 vCPUs (AMD EPYC), summing to 3.7 min.", "r²SCAN single point, 8 runs (cell with vacuum): from 15 s (20 atoms, 64 k-points) to 57 s (35 atoms, 32 k-points) on 16 vCPUs (AMD EPYC), summing to 4.0 min.", "r²SCAN single point, 8 runs: from 9 s (5 atoms, 384 k-points) to 23 s (25 atoms, 10 k-points, cell with vacuum) on 4 vCPUs (AMD EPYC), summing to 2.2 min.", "r²SCAN single point with band energies, 4 runs (cell with vacuum): from 36 s (30 atoms, 36 k-points, bands at 28 k-points) to 96 s (60 atoms, 20 k-points, bands at 20 k-points) on 16 vCPUs (AMD EPYC), summing to 4.5 min.", "r²SCAN single point with band energies, 2 runs (5 atoms, bands at 1 k-point): 5 s (147 k-points) and 5 s (243 k-points) on 4 vCPUs (AMD EPYC).", "HSE06 single point with band energies (5 atoms, 147 k-points, bands at 1 k-point): 11 s on 16 vCPUs (AMD EPYC).", "HSE06 single point, 4 runs (cell with vacuum): from 21 s (20 atoms, 9 k-points) to 2.1 min (40 atoms, 9 k-points) on 16 vCPUs (AMD EPYC), summing to 4.1 min.", "Together these used 6.6 vCPU-hours.", "These runs were for 4 cuts of its faces together."]}}